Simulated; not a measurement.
{"formula": "Ti2VAl", "space_group": "Fm-3m", "property": "magnetic ground state among collinear orders", "method": {"name": "r²SCAN", "program": "dft", "known_error": "On metals of V to Ni other than oxides and halides in our tests, it told rightly whether a magnet has a net moment or is an antiferromagnet in 82 of 96, made strong magnets' net moments 14% too large on average, and gave moments to 13 of 22 that have no magnetic order. Its competing phases and elements may have used any of our builds. Put on one zero, their energies agreed within 0.13 meV per atom in nine of ten, but about one magnetic run in fifty ended in another state."}, "notes": ["The moments are spins alone, and a site's is that within a sphere whose radius is about 0.4 of its atom's shortest bond.", "Moments that are too large can reverse the polarisation's sign, as they do in iron.", "In our tests r²SCAN made most magnetic metals' net moments too large, a few by over half. A weak moment can be several times too large, and even a large one may not be real."], "caution": "Some of these results are doubtful; see the notes after them.", "values": {"magnetic_order": "ferromagnetic", "kind_of_order_is_decided_in_this_method": true, "net_moment_μB_per_formula_unit": 1.77, "magnetisation_T": 0.32, "site_moments_μB": {"Ti": -0.18, "V": 1.95, "Al": -0.07}, "spin_polarisation_at_fermi_level_percent": -30, "list_of_orders": [{"order": "parallel spins", "energy_meV_per_magnetic_atom": 0}, {"order": "spins opposed in 1/4 of the V–V pairs at 4.49 Å and half at 6.35 Å", "energy_meV_per_magnetic_atom": 92}, {"order": "spins opposed in half of the V–V pairs at 4.49 Å and all at 6.35 Å", "energy_meV_per_magnetic_atom": 152}, {"order": "spins opposed in 2/3 of the V–V pairs at 4.49 Å and 1/3 at 6.35 Å", "energy_meV_per_magnetic_atom": 167}]}, "structure": {"cell": {"a": 6.348}, "sites": [["Ti", "8c", 0.25, 0.25, 0.25], ["V", "4a", 0, 0, 0], ["Al", "4b", 0.5, 0.5, 0.5]], "relaxed_in": "r²SCAN", "starting_structure": "a calculated one from the Alexandria database"}, "ground_state": {"method": "r²SCAN", "program": "dft", "energy_above_hull_meV_per_atom": 25}, "notes_on_the_results": {"notes": ["By their coarse meshes of k-points, the list's energies can be several meV off.", "The polarisation is averaged over about 0.1 eV, and is negative since it favours the minority spin.", "Another structure of this formula, one built by analogy with a form of Ti₂NbAl, in space group Cmcm, lies 22 meV per atom below the crystal.", "This is the lowest state found from six collinear starts. The list's distances and energies, per V, are from rougher runs with fewer k-points, on the structure relaxed from parallel spins. With the two compared states relaxed and with the full k-points, the best other state of short period (spins opposed in half of the pairs at 4.49 Å and all at 6.35 Å) lies 146 meV per V higher. An order that turns over less often, as with two layers up and two down, or unevenly, as with one spin in four, lies closer to parallel spins, at +92 meV per V in the rougher runs, but isn't counted as the best other state. The list leaves out further states, from +184 up."]}}